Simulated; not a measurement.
{"formula": "LaYO2", "space_group": "R-3m", "property": "relaxed structure and formation energy", "method": {"name": "r²SCAN", "program": "dft", "known_error": "On oxides and halides in our tests, it missed measured formation enthalpies by 0.07 eV per atom and volumes by 1% on average. Its competing phases and elements may have used any of our builds. Put on one zero, their energies agreed within 0.13 meV per atom in nine of ten, but about one magnetic run in fifty ended in another state."}, "notes": ["A learned potential took the relaxation's first steps, and DFT finished it. No distortion of lower symmetry was looked for, except any that an order of spins or orbitals brings, so the crystal may be unstable against one.", "The hull is built from a list of measured and predicted phases of these elements, in the same method. Most of those were relaxed by a learned potential and then loosely by DFT, which in a few left the potential's cell as it was.", "In our tests the cohesive energies of 22 transition metals missed by 0.4 eV per atom on average, and a compound carries its elements' errors in proportion.", "The formation energy is relative to double hcp La, hcp Y (ferromagnetic in r²SCAN, unlike the real metal; the moments lower that metal by about 40 meV per Y atom) and O₂ molecules.", "Our list of phases has no other structure of this formula, so none was compared."], "caution": "Some of these results are doubtful; see the notes after them.", "values": {"formation_energy_eV_per_atom": -3.067, "energy_above_hull_meV_per_atom": 120, "cohesive_energy_eV_per_atom": 6.5, "band_gap_eV": 0.0, "states_at_fermi_level_per_eV_per_atom": 0.15, "unenhanced_sommerfeld_coefficient_mJ_per_K2_per_mol_of_atoms": 0.36, "density_g_per_cm3": 5.15, "volume_Å3_per_atom": 20.94, "magnetic_order": "none", "dimensions_of_bonding": 3, "is_polar": false, "nearest_neighbours_Å": {"Y–O": 2.17, "La–O": 2.47}, "neighbours": {"La": "6 O at 2.47 Å [LaO₆ octahedron, angles 78 to 102°]", "Y": "2 O at 2.17 Å (180° apart)", "O": "1 Y at 2.17 Å and 3 La at 2.47 Å"}, "shortest_distances_of_other_pairs_Å": {"La–La": 3.86, "Y–Y": 3.86, "La–Y": 3.94}, "lowest_mixture_of_other_formulas": [{"formula": "Y2O3", "space_group": "Ia-3", "share_of_atoms": 0.625, "formation_energy_eV_per_atom": -3.871, "structure_is_from": "the Materials Project"}, {"formula": "La2O3", "space_group": "P-3m1", "share_of_atoms": 0.208, "formation_energy_eV_per_atom": -3.683, "structure_is_from": "the Materials Project"}, {"formula": "La", "share_of_atoms": 0.167}], "energy_above_that_mixture_meV_per_atom": 120}, "structure": {"cell": {"a": 3.857, "c": 19.501}, "sites": [["La", "3a", 0, 0, 0], ["Y", "3b", 0, 0, 0.5], ["O", "6c", 0, 0, 0.3886]], "relaxed_in": "r²SCAN", "before_relaxation": {"source": "a calculated one from the Alexandria database", "space_group": "R-3m", "cell": {"a": 3.821, "c": 19.523}, "sites": [["La", "3a", 0, 0, 0], ["Y", "3b", 0, 0, 0.5], ["O", "6c", 0, 0, 0.3884]]}}, "notes_on_the_results": {"notes": ["The states at the Fermi level are averaged over about 0.1 eV. Its bands overlap so little that this average may be what gives it most of them, so they and the Sommerfeld coefficient are only rough.", "Through its 6 O, La shares edges with 6 La. That count leaves out Y.", "No lower state came from starting with parallel spins.", "It has no gap, as the valence and conduction bands overlap, by at least 0.18 eV.", "Its bands, in r²SCAN, touch or overlap only slightly, and that functional can close a real gap."]}, "run_times": {"relaxation_and_ground_state": ["The learned potential PET-MAD, first guess at the structure, which DFT may not use (4 atoms): 10 s on 4 vCPUs (AMD EPYC).", "r²SCAN single point, 4 runs (4 atoms): from 3 s (256 k-points, light settings) to 12 s (108 k-points, spin-polarised) on 4 vCPUs, summing to 23 s.", "r²SCAN relaxation, 3 runs (4 atoms): from 5 s (256 k-points, 5 steps) to 32 s (2,916 k-points, 3 steps) on 4 vCPUs, summing to 42 s.", "r²SCAN single point with band energies, 4 runs (4 atoms, 500 k-points): from 4 s (bands at 30 k-points) to 14 s (bands at 838 k-points) on 4 vCPUs (Intel Xeon), summing to 29 s.", "Together these used 6.9 vCPU-minutes."]}}